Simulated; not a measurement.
{"formula": "AgInTe2", "space_group": "I-42d", "property": "point defect", "of": {"defect": "interstitial Ag"}, "method": {"name": "HSE06 supercell at one k-point, with the atoms held where r²SCAN+rVV10 left them after a search in PBEsol, and corrected for its size", "program": "VASP 6.6.1, with our DFT code for the band gap and the permittivities, and pydefect 0.10.1 for the correction", "known_error": "This sort of defect wasn't checked systematically, but donors' levels deeper than 0.1 eV were 0.3 eV from measured ones on average, and anion vacancies' 0.5 eV."}, "notes": ["Charges from +3 to −1 were calculated, in a supercell of 48 atoms whose images lie 12.1 Å apart. There, at one mean-value k-point, away from Γ, VASP relaxed nine defect structures with PBEsol, and then, with r²SCAN+rVV10, the best at each charge that the defect held. A relaxation stops, often at its first step in the second functional, once it is predicted to gain under 4 meV more in the first or 8 meV in the second, and that gain is counted. One that runs out of steps may have up to 50 meV left. The size correction (after Kumagai and Oba) uses a static permittivity of 11.9 to 12.6 by axis.", "Where Ag has a partly filled d or f shell, its levels are less sure, since its structures and spins are r²SCAN's, and a hybrid too can misplace such a shell.", "Only its likeliest places were calculated, so a lower one may have been missed. Only the nearest neighbours are listed, so longer bonds may be left out.", "A shallow level's depth isn't the hybrid's own, since the model takes its mass and permittivity from the study in r²SCAN.", "The remaining notes are on the crystal's structure and ground state.", "r²SCAN+rVV10 puts Cu's and Ag's filled d levels too high, so such a compound's gap is typically 0.6 to 1.1 eV too narrow, and can close.", "With spin–orbit coupling a gap in r²SCAN+rVV10 is usually too narrow, so it needn't be nearer the real one than the gap without."], "caution": "Some of these results are doubtful; see the notes after them.", "values": {"host_band_gap_eV": 0.99, "stable_charges": [1, 0], "transition_levels": [{"charges": "+1/0", "above_valence_band_eV": 0.99, "below_conduction_band_eV": 0.0, "kind": "shallow donor"}]}, "structure": {"cell": {"a": 6.476, "c": 12.758}, "sites": [["Ag", "4a", 0, 0, 0], ["In", "4b", 0, 0, 0.5], ["Te", "8d", 0.2457, 0.25, 0.125]], "relaxed_in": "r²SCAN+rVV10", "starting_structure": "a measured one from the Crystallography Open Database"}, "ground_state": {"method": "r²SCAN+rVV10", "program": "our DFT code", "energy_above_hull_meV_per_atom": 0, "magnetic_order": "none"}, "notes_on_the_results": {"notes": ["VASP then ran HSE06 on two of the defect's structures and on the perfect cell, with the atoms held. Those are the states that were stable in r²SCAN or might become so, and the hybrid hasn't tested any other charge. The valence-band top is the perfect cell's highest level, moved by r²SCAN's step from its k-point to the true top, and the gap of 1.0 eV is HSE06's by our DFT code. These values leave out spin–orbit coupling, which narrows the ground state's gap by 0.19 eV.", "As the Fermi level rises through the gap, the defect's charge goes from +1 to 0. (+1/0) is shallow: no deeper state of its electron was found, and a hydrogen-like model with a calculated band mass of 0.091 free-electron masses binds it by under 0.01 eV. No negative state was found to be stable in the gap.", "Counting from the valence-band top, the study from r²SCAN+rVV10's energies, in the same gap, has (+1/0) shallow, under 0.01 eV from the conduction-band bottom by a hydrogen-like model.", "At a charge of +1, it has 4 Te at 2.89 to 2.93 Å, 3 Ag at 2.99 to 3.04 Å and 3 In at 3.32 to 3.42 Å.", "In HSE06 some of the charge is in a band at a charge of 0, so that state is left out.", "These further numbers aren't settled. A state at a charge of 0 isn't counted, since some of the charge is in a band. If it is counted, then by HSE06's own states, at +1 and 0, (+1/0) lies 0.53 eV inside the conduction band. The energy of so spread an electron depends on the cell. At its one k-point, the perfect crystal's lowest empty level lies 0.84 eV above the conduction-band bottom, and the electron gains up to 0.08 eV by exchange with itself."]}, "run_times": {"this_property": ["Our DFT code, r²SCAN single point, 2 runs (8 atoms): 7 s (32 k-points) and 9 s (147 k-points) on 4 vCPUs (Intel Xeon 6975P-C).", "Our DFT code, r²SCAN single point with band energies, 3 runs (8 atoms): from 8 s (5×5×5 k-mesh, bands at 3 k-points) to 17 s (5×5×5 k-mesh, bands at 61 k-points) on 4 vCPUs, summing to 37 s.", "Our DFT code, HSE06 single point, 2 runs (8 atoms, 75 k-points): 43 to 45 s each on 16 vCPUs (AMD EPYC).", "Our DFT code, r²SCAN DFPT Γ-point phonons, permittivity and Born charges with their ground state (8 atoms, 147 k-points, 147-point k-mesh for the density and further k-points of its own for the field's response): 68 s on 16 vCPUs (AMD EPYC).", "pydefect, finite-size charge corrections, 12 runs: 1 to 3 s each on 4 vCPUs, summing to 28 s.", "Its runs, timed or not, include those on the perfect crystal, and the semilocal search for the defect's structures."]}}